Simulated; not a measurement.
{"material": "amorphous SiO₂/largely crystalline HfO₂ with an oxide layer of 50% P and 50% Yb, at 3.6×10¹⁴ cations/cm²", "family": "thinner and thicker dipole layers between amorphous silica and largely crystalline hafnia", "design": {"dopant": "P", "codopant": "Yb", "share": 50, "cations": 4}, "added_cations_1e14_per_cm2": {"P": 1.81, "Yb": 1.81}, "method": "Learned potentials made this structure. NEP89 quenched the two films, and PET-MAD relaxed them, and then, with every mass set to 25 u, melted the middle of the stack at 5000 K, held it at 3200 K for 4.5 ps, cooled it to 1400 K in 9 ps and then to 100 K, and relaxed it. r²SCAN in VASP at 420 eV (PAW, Γ point, dipole correction) then relaxed it for up to 12 steps, towards 0.12 eV/Å. Atoms tagged 0 stayed where the potentials put them, and those tagged 2 moved as one body. A threshold shift is the vacuum step of a blank, which is the same stack with a layer of HfO₂, less this stack's. The learned potential is poor for open 4f shells, so it melted Lu in place of Yb, and only the DFT relaxation tells the two apart. There Yb is trivalent, with its 4f electrons held in the core, so their levels are left out of the gap. In trials with P alone, at eight cations a cell, no chain of bonds joined the silica to the hafnia in 3 of 16 cells. The shift of such a cell is that of two separate faces with the oxide between them, and not of a bonded gate stack. Our DFT code has no PAW file of Eu, Gd or Yb with 4f in the core, so VASP calculated these cells. The undoped ones are our DFT code's. The blank's layer has as many cations as this one. What HSE06 adds to the blank is taken from a blank with eight. No cell was tested for whether bonds still join the silica to the hafnia.", "check_against_measurements": "At this dose the method failed its check. With La, Al and Y, mean shifts from the blank were 0.165 V off, where predicting no shift gives 0.166, though the three came out in the measured order. From the stack with no layer, which wasn't the check's zero, they were 0.05 V off. The measured values were interpolated or scaled from other doses, and the other elements and quantities are unchecked at this one. No measured shift was compared for P. No measured shift was compared for Yb.", "limits": "There is no silicon channel, gate metal or fixed charge, and the layer was put at the interface by hand. The potentials have no explicit long-range electrostatics. PET-MAD's energies favour large dipoles more than r²SCAN's do, so it probably exaggerates differences between layers. The slab's free faces can set its gap. The melt's height is fixed by an assumed volume for each oxide, which the added thickness mostly repeats.", "note": "This is one small glass. Its step scatters from glass to glass by 0.6 to 1.2 V, depending on the layer, so only the mean of many is a prediction. A state's shares are of its weight inside VASP's PAW spheres, and another division would give other shares.", "zero_of_the_shifts": "The blank only adds HfO₂ to HfO₂, which should shift nothing, yet its vacuum step lies 0.21 ± 0.05 V from that of the stack with no layer, for an unknown cause. So the zero of these shifts is unsure by about that much, and those from the blank were mostly more negative than the measured ones. This layer's mean shift is negative from the blank and positive from the stack with no layer, so the calculation doesn't show which way it moves a threshold.", "threshold_shift_of_all_cells_V": {"mean": -0.205, "standard_error": 0.078, "cells": 126, "mean_from_the_stack_with_no_layer": 0.014}, "r2SCAN": {"vacuum_step_hafnia_less_silica_eV": -0.93, "slab_gap_eV": 3.712, "highest_filled_state_shares": {"Si": 0.0, "O": 0.88, "Hf": 0.04, "Yb": 0.08, "P": 0.0}, "lowest_empty_state_shares": {"Si": 0.0, "O": 0.19, "Hf": 0.81, "Yb": 0.0, "P": 0.0}, "threshold_shift_V": 0.241, "largest_force_left_eV_per_angstrom": 0.197, "dopants": {"P": {"effective_coordination_number": 3.92, "oxygen_bond_angstrom": 1.539, "share_of_its_oxygens_on_Si": 0.12, "share_of_its_oxygens_on_Hf": 0.62}, "Yb": {"effective_coordination_number": 5.01, "oxygen_bond_angstrom": 2.179, "share_of_its_oxygens_on_Si": 0.09, "share_of_its_oxygens_on_Hf": 0.82}}, "Si_O_Si_bridges": 46, "oxygens_on_one_Si": 4, "O_O_bonds": 0}, "structure_from_the_learned_potentials": {"cell_angstrom": [10.5, 10.5, 28.0], "elements": "Si O O O O O O O O O Si O Si O O Si Si Si O O O O Si O O O O O Si O O Si O O O Si Si O O O O O O O O Si O Si O O Si Si Si O Si Si Si Si O O Si O O Si O O O Si O O Si O O O Hf Hf Hf O O Hf Hf O O O O Hf O O O Hf O O Hf O O O Hf O O Hf Hf Hf O Hf O O O O Hf O Hf O O O Hf Hf O O O O Hf O Hf O Hf O O O O Hf O O O O O O O Hf O O O O Hf Hf O O O Yb O O Yb O P O P O", "tags": "101111111000101100001001001001001111110001001000101111111000110011000111211211111111222211121212121221211221222221112122212122121222112111211222111111111111", "positions_angstrom": [[6.662, 4.276, 11.672], [1.604, 3.578, 8.572], [8.984, 1.633, 9.57], [10.172, 3.61, 10.588], [7.668, 5.496, 12.019], [8.103, 9.752, 9.871], [7.05, 0.041, 12.297], [5.835, 4.662, 10.301], [5.568, 9.403, 10.493], [5.848, 6.997, 8.935], [1.526, 3.075, 7.039], [8.261, 9.441, 5.308], [9.142, 2.409, 10.975], [1.726, 1.472, 6.974], [9.832, 6.994, 11.859], [0.481, 8.113, 11.715], [8.939, 3.014, 5.954], [4.393, 4.19, 6.981], [9.164, 0.213, 7.431], [5.529, 4.785, 5.923], [3.934, 0.935, 10.426], [5.599, 0.946, 6.137], [9.341, 0.075, 5.814], [0.154, 9.391, 12.653], [7.541, 5.536, 7.493], [2.897, 3.779, 6.376], [4.235, 5.637, 14.805], [0.413, 10.182, 5.552], [8.28, 0.438, 8.752], [1.893, 7.397, 12.097], [4.138, 5.215, 8.214], [7.196, 8.347, 5.94], [1.536, 5.394, 10.468], [7.423, 8.048, 11.751], [1.404, 0.611, 9.777], [0.44, 0.494, 12.862], [1.551, 9.531, 9.389], [5.572, 4.105, 12.896], [1.435, 9.415, 7.792], [3.192, 10.084, 5.904], [8.231, 4.339, 5.251], [9.82, 1.397, 12.06], [5.116, 2.912, 7.677], [6.744, 0.899, 8.467], [8.362, 6.687, 9.7], [7.1, 5.345, 5.933], [7.702, 2.66, 6.978], [7.386, 6.855, 8.436], [3.013, 9.056, 9.915], [7.171, 6.848, 5.253], [1.2, 3.866, 10.112], [4.924, 5.787, 9.521], [2.415, 1.318, 10.858], [7.677, 3.005, 11.445], [4.312, 10.006, 9.725], [8.337, 6.778, 11.326], [7.055, 9.445, 11.071], [1.708, 10.411, 6.535], [7.702, 8.119, 7.47], [9.097, 1.572, 5.162], [4.137, 4.498, 13.659], [3.083, 5.054, 12.579], [4.488, 10.1, 8.133], [6.295, 1.896, 7.275], [0.485, 8.613, 10.159], [1.967, 0.739, 12.294], [5.653, 8.899, 5.958], [4.717, 10.113, 6.524], [10.487, 3.394, 6.465], [2.227, 2.902, 10.912], [2.611, 6.091, 11.451], [3.916, 6.461, 10.572], [4.774, 6.016, 22.837], [0.976, 5.796, 19.146], [3.267, 6.633, 16.243], [6.213, 9.519, 21.311], [1.662, 2.339, 15.216], [9.143, 7.322, 17.653], [7.189, 8.739, 16.616], [10.087, 1.003, 18.532], [0.616, 7.52, 18.127], [3.648, 3.113, 14.412], [6.043, 2.472, 19.27], [5.652, 6.175, 19.28], [2.332, 6.018, 22.786], [0.962, 2.518, 21.305], [10.025, 9.518, 22.837], [5.098, 0.769, 21.019], [1.292, 6.313, 16.403], [4.662, 1.058, 18.81], [1.255, 3.641, 16.733], [10.347, 7.768, 21.023], [4.322, 7.823, 19.015], [5.099, 7.767, 21.024], [3.714, 9.826, 18.155], [10.348, 4.269, 21.021], [9.071, 8.399, 15.681], [2.332, 2.519, 22.779], [5.025, 7.498, 17.177], [8.878, 4.267, 22.414], [6.216, 2.518, 21.315], [5.451, 4.273, 18.494], [10.025, 6.018, 22.837], [7.716, 8.412, 18.574], [3.689, 5.13, 17.732], [5.098, 4.267, 21.023], [2.374, 0.766, 20.823], [8.661, 3.972, 15.982], [0.964, 6.019, 21.311], [2.332, 9.522, 22.784], [3.626, 4.266, 22.411], [7.583, 2.521, 22.793], [7.626, 4.264, 20.83], [5.613, 0.684, 17.086], [1.983, 4.06, 18.494], [5.191, 9.347, 16.325], [7.626, 0.773, 20.83], [3.202, 0.88, 15.863], [7.625, 7.768, 20.829], [4.773, 9.517, 22.835], [3.626, 0.766, 22.409], [0.795, 2.52, 19.232], [6.212, 6.017, 21.313], [6.297, 3.245, 16.68], [3.627, 7.766, 22.412], [7.583, 9.521, 22.784], [8.738, 9.972, 18.64], [2.376, 4.27, 20.825], [0.864, 9.542, 18.927], [8.878, 7.767, 22.413], [10.026, 2.517, 22.834], [10.347, 0.767, 21.019], [5.9, 9.27, 19.204], [0.824, 3.699, 14.133], [4.774, 2.515, 22.837], [0.432, 8.806, 16.368], [2.611, 7.674, 18.025], [2.071, 9.949, 16.853], [7.583, 6.019, 22.786], [0.758, 1.001, 16.97], [3.642, 2.708, 18.495], [2.376, 7.768, 20.829], [0.963, 9.518, 21.309], [8.879, 0.768, 22.414], [3.337, 8.653, 15.657], [8.294, 9.803, 14.343], [8.548, 2.268, 17.798], [10.361, 5.047, 15.338], [0.536, 0.862, 14.404], [5.753, 10.049, 14.458], [5.207, 1.911, 15.339], [9.286, 6.808, 14.755], [7.105, 0.115, 13.862], [7.06, 1.572, 14.251], [7.842, 3.488, 17.148], [7.486, 4.606, 18.147]]}, "structure_after_r2SCAN": {"cell_angstrom": [10.5, 10.5, 28.0], "elements": "Si O O O O O O O O O Si O Si O O Si Si Si O O O O Si O O O O O Si O O Si O O O Si Si O O O O O O O O Si O Si O O Si Si Si O Si Si Si Si O O Si O O Si O O O Si O O Si O O O Hf Hf Hf O O Hf Hf O O O O Hf O O O Hf O O Hf O O O Hf O O Hf Hf Hf O Hf O O O O Hf O Hf O O O Hf Hf O O O O Hf O Hf O Hf O O O O Hf O O O O O O O Hf O O O O Hf Hf O O O Yb O O Yb O P O P O", "tags": "101111111000101100001001001001001111110001001000101111111000110011000111211211111111222211121212121221211221222221112122212122121222112111211222111111111111", "positions_angstrom": [[6.738, 4.267, 11.612], [1.604, 3.578, 8.572], [9.013, 1.607, 9.573], [10.222, 3.601, 10.592], [7.716, 5.5, 11.985], [8.124, 9.709, 9.811], [7.231, 0.101, 12.195], [5.88, 4.663, 10.263], [5.602, 9.42, 10.511], [5.848, 6.997, 8.935], [1.526, 3.075, 7.039], [8.261, 9.441, 5.308], [9.205, 2.391, 10.968], [1.726, 1.472, 6.974], [9.869, 7.021, 11.828], [0.534, 8.125, 11.73], [8.939, 3.014, 5.954], [4.393, 4.19, 6.981], [9.164, 0.213, 7.431], [5.529, 4.785, 5.923], [3.997, 0.959, 10.396], [5.599, 0.946, 6.137], [9.341, 0.075, 5.814], [0.27, 9.399, 12.693], [7.541, 5.536, 7.493], [2.897, 3.779, 6.376], [4.496, 5.741, 14.665], [0.413, 10.182, 5.552], [8.28, 0.438, 8.752], [1.933, 7.386, 12.114], [4.138, 5.215, 8.214], [7.196, 8.347, 5.94], [1.577, 5.4, 10.471], [7.453, 8.055, 11.747], [1.455, 0.632, 9.764], [0.542, 0.517, 12.867], [1.582, 9.546, 9.389], [5.667, 4.062, 12.834], [1.435, 9.415, 7.792], [3.192, 10.084, 5.904], [8.231, 4.339, 5.251], [9.911, 1.382, 12.042], [5.116, 2.912, 7.677], [6.744, 0.899, 8.467], [8.377, 6.696, 9.687], [7.1, 5.345, 5.933], [7.702, 2.66, 6.978], [7.386, 6.855, 8.436], [3.042, 9.075, 9.929], [7.171, 6.848, 5.253], [1.24, 3.873, 10.115], [4.939, 5.78, 9.513], [2.481, 1.336, 10.834], [7.744, 3.001, 11.398], [4.351, 10.011, 9.729], [8.375, 6.793, 11.313], [7.106, 9.446, 11.041], [1.708, 10.411, 6.535], [7.702, 8.119, 7.47], [9.097, 1.572, 5.162], [4.278, 4.545, 13.604], [3.171, 5.062, 12.562], [4.488, 10.1, 8.133], [6.295, 1.896, 7.275], [0.524, 8.639, 10.181], [2.064, 0.749, 12.274], [5.653, 8.899, 5.958], [4.717, 10.113, 6.524], [10.487, 3.394, 6.465], [2.293, 2.92, 10.892], [2.656, 6.094, 11.451], [3.947, 6.475, 10.562], [5.248, 6.125, 22.626], [1.416, 5.911, 18.975], [3.636, 6.775, 16.124], [6.687, 9.628, 21.1], [1.901, 2.361, 15.159], [9.538, 7.424, 17.476], [7.565, 8.833, 16.447], [10.454, 1.109, 18.416], [0.988, 7.614, 17.963], [3.826, 3.195, 14.415], [6.439, 2.582, 19.084], [6.077, 6.277, 19.1], [2.806, 6.127, 22.575], [1.437, 2.627, 21.094], [10.499, 9.627, 22.626], [5.572, 0.878, 20.808], [1.674, 6.422, 16.276], [5.045, 1.2, 18.653], [1.594, 3.754, 16.596], [10.821, 7.877, 20.812], [4.704, 7.935, 18.862], [5.573, 7.876, 20.813], [4.144, 9.93, 18.058], [10.822, 4.378, 20.81], [9.463, 8.551, 15.515], [2.806, 2.627, 22.568], [5.391, 7.595, 17.043], [9.353, 4.376, 22.203], [6.69, 2.627, 21.104], [5.828, 4.39, 18.338], [10.499, 6.126, 22.626], [8.118, 8.494, 18.375], [4.066, 5.296, 17.61], [5.572, 4.376, 20.812], [2.848, 0.875, 20.612], [9.002, 4.074, 15.802], [1.438, 6.128, 21.1], [2.807, 9.631, 22.573], [4.1, 4.374, 22.2], [8.057, 2.63, 22.582], [8.1, 4.372, 20.619], [5.971, 0.813, 16.936], [2.382, 4.182, 18.316], [5.581, 9.457, 16.234], [8.1, 0.882, 20.619], [3.51, 0.974, 15.785], [8.099, 7.877, 20.618], [5.248, 9.626, 22.624], [4.1, 0.875, 22.198], [1.228, 2.631, 19.053], [6.687, 6.126, 21.102], [6.662, 3.333, 16.503], [4.102, 7.875, 22.202], [8.057, 9.63, 22.573], [9.166, 10.043, 18.426], [2.85, 4.378, 20.614], [1.285, 9.656, 18.802], [9.352, 7.876, 22.202], [10.501, 2.625, 22.623], [10.821, 0.876, 20.808], [6.33, 9.352, 19.01], [1.058, 3.684, 14.037], [5.248, 2.624, 22.626], [0.818, 8.91, 16.246], [2.974, 7.854, 17.858], [2.457, 10.01, 16.782], [8.057, 6.128, 22.575], [1.128, 1.073, 16.886], [4.059, 2.861, 18.296], [2.85, 7.876, 20.618], [1.437, 9.627, 21.098], [9.353, 0.876, 22.203], [3.736, 8.78, 15.552], [8.561, 9.931, 14.206], [8.934, 2.375, 17.617], [10.74, 5.13, 15.215], [0.683, 0.899, 14.398], [6.035, 10.175, 14.369], [5.481, 2.013, 15.213], [9.701, 6.947, 14.643], [7.366, 0.231, 13.744], [7.332, 1.69, 14.106], [8.198, 3.573, 16.964], [7.848, 4.689, 17.965]]}, "run_times": ["melt and quench of 2 cells with the learned potential PET-MAD, 64 runs (156 atoms): 1,892 to 5,159 s each on 4 vCPUs (AMD EPYC, Intel Xeon).", "r²SCAN relaxation in VASP, 128 runs (156 atoms): 728 to 9,802 s each on 16 vCPUs (AMD EPYC, Intel Xeon).", "HSE06 single point in VASP, 4 runs (156 atoms): 1,035 to 1,265 s each on 16 vCPUs (AMD EPYC, Intel Xeon)."]}